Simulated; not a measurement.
{"formula": "Ba3La4O9", "space_group": "R3", "property": "dielectric response", "method": {"name": "r²SCAN perturbation theory, at 0 K", "program": "dft", "known_error": "In our tests against measurements, in r²SCAN, electronic permittivities of main-group and closed-shell compounds were typically 4% too high (65 crystals), and static ones from 20 to 40 were 16% off (20, mostly measured at room temperature)."}, "notes": ["The indices and the reflectance, at normal incidence, hold well below the gap and above the vibrations, and the polarisability is by Clausius and Mossotti's relation. A single permittivity is a mean over directions, and the single index and the reflectance follow from the mean electronic permittivity. The principal indices are listed lowest first, and the birefringence is their spread.", "Tensors have x along a and y in the plane of a and b, and a Born tensor is that of the atom at its site's listed position, with a row for each direction of the field. An element's sites are numbered in the structure's order.", "The listed frequencies are harmonic, at Γ and transverse, with each degenerate set given once. Stability away from Γ wasn't calculated.", "The static permittivity is for a cell that keeps its shape, so it leaves out any part from a piezoelectric strain.", "The remaining notes are on the crystal's structure and ground state.", "The gap in r²SCAN is typically 20 to 30% too narrow, by our tests."], "values": {"static_permittivity": 29.1, "electronic_permittivity": 3.96, "ionic_permittivity": 25.2, "refractive_index": 1.99, "principal_refractive_indices": [1.983, 1.995, 1.995], "birefringence": 0.013, "reflectance_below_the_gap": 0.11, "electronic_polarisability_Å3_per_formula_unit": 37.6, "static_permittivity_tensor": [[26.1, 0, 0], [0, 26.1, 0], [0, 0, 35.2]], "electronic_permittivity_tensor": [[3.98, 0, 0], [0, 3.98, 0], [0, 0, 3.93]], "born_charges_e": [{"site": "Ba1", "mean": 2.63, "tensor": [[2.77, 0.04, 0], [-0.04, 2.77, 0], [0, 0, 2.35]]}, {"site": "Ba2", "mean": 2.63, "tensor": [[2.85, -0.04, 0], [0.04, 2.85, 0], [0, 0, 2.19]]}, {"site": "Ba3", "mean": 2.67, "tensor": [[2.95, -0.02, 0], [0.02, 2.95, 0], [0, 0, 2.11]]}, {"site": "La1", "mean": 4.16, "tensor": [[3.86, -0.15, 0], [0.15, 3.86, 0], [0, 0, 4.76]]}, {"site": "La2", "mean": 3.83, "tensor": [[3.68, -0.07, 0], [0.07, 3.68, 0], [0, 0, 4.13]]}, {"site": "La3", "mean": 3.78, "tensor": [[3.85, 0.07, 0], [-0.07, 3.85, 0], [0, 0, 3.62]]}, {"site": "La4", "mean": 4.14, "tensor": [[4.04, 0.17, 0], [-0.17, 4.04, 0], [0, 0, 4.33]]}, {"site": "O1", "mean": -2.64, "tensor": [[-2.94, -0.52, 0.4], [-0.52, -2.36, 0.65], [0.3, 0.62, -2.61]]}, {"site": "O2", "mean": -2.69, "tensor": [[-2.29, -0.02, -0.13], [-0.02, -3.18, -0.72], [-0.13, -0.81, -2.6]]}, {"site": "O3", "mean": -2.62, "tensor": [[-2.91, 0.52, -0.49], [0.53, -2.32, 0.55], [-0.41, 0.55, -2.62]]}], "infrared_active_frequencies_cm-1": [43, 60, 68, 81, 99, 101, 107, 117, 135, 141, 159, 167, 175, 179, 180, 193, 200, 238, 253, 271, 273, 287, 320, 326, 346, 365, 377, 456, 538, 595], "permittivity_that_each_adds": [4.07, 2.17, 0.07, 0.02, 3.57, 0.6, 2.37, 0.18, 0.32, 0.29, 0.52, 3.12, 0.27, 0.11, 0.16, 1.56, 0.25, 0.04, 3.26, 0.01, 0.17, 0.0, 0.01, 1.28, 0.14, 0.35, 0.0, 0.24, 0.0, 0.0], "other_optical_frequencies_cm-1": [], "highest_polar_longitudinal_frequency_cm-1": 596}, "structure": {"cell": {"a": 6.364, "c": 27.08}, "sites": [["Ba", "3a", 0, 0, 0], ["Ba", "3a", 0, 0, 0.1722], ["Ba", "3a", 0, 0, 0.5729], ["La", "3a", 0, 0, 0.305], ["La", "3a", 0, 0, 0.4324], ["La", "3a", 0, 0, 0.7401], ["La", "3a", 0, 0, 0.8691], ["O", "9b", 0.0183, 0.6154, 0.0333], ["O", "9b", 0.0732, 0.3376, 0.92], ["O", "9b", 0.0776, 0.7357, 0.4791]], "relaxed_in": "r²SCAN", "starting_structure": "a calculated one from the Alexandria database"}, "ground_state": {"method": "r²SCAN", "program": "dft", "energy_above_hull_meV_per_atom": 55, "magnetic_order": "none"}, "notes_on_the_results": {"notes": ["Of the 25.2 that the ions add to the mean permittivity, 4.07 comes from the vibration at 43 cm⁻¹ (kinetic energy 83% Ba), 3.57 from that at 99 cm⁻¹ (35% La, 34% O and 32% Ba) and 3.26 from that at 253 cm⁻¹ (91% O). The polar vibrations' mean frequency, weighted by what each adds and taken over inverse squares, is 82 cm⁻¹.", "The lowest optical vibration's kinetic energy is 83% Ba, and the highest one's 98% O."]}, "run_times": {"this_property": ["r²SCAN DFPT Γ-point phonons, permittivity and Born charges with their ground state (16 atoms, 32 k-points, further k-points of its own for the field's response): 40 s on 16 vCPUs (AMD EPYC)."]}}